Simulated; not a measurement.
{"formula": "GeF3", "space_group": "Fm-3m", "property": "surface energy and band edges", "of": {"face": "(2 1 0)", "termination": "F, with F at 0.62 Å and Ge2F2 at 0.81 Å beneath it as cut"}, "method": {"name": "r²SCAN on a slab", "program": "dft"}, "notes": ["The cut parts a slightly buckled plane of atoms, and a face that ends in the whole plane can have very different values.", "The cut breaks 8.3 Ge–F (1.80 to 2.22 Å) bonds per nm², for the two new faces together.", "The slab is bare and stoichiometric. A learned potential (PET-OMat) chose its cut and starting positions, from which r²SCAN relaxed it, with its middle held.", "The remaining notes are on the crystal's structure and ground state.", "The gap of a halide in r²SCAN is typically 25 to 35% too narrow, by our tests."], "caution": "Some of these results are doubtful; see the notes after them.", "structure": {"cell": {"a": 8.053}, "sites": [["Ge", "4a", 0, 0, 0], ["Ge", "4b", 0.5, 0.5, 0.5], ["F", "24e", 0.2241, 0, 0]], "relaxed_in": "r²SCAN", "starting_structure": "a calculated one, made by putting other elements into a structure from the Materials Project or the Crystallography Open Database and relaxing it with the learned potential PET-OMat", "slab": {"atoms": 72, "thickness_A": 16.2, "surface_cell": {"a": 8.05, "b": 9.86, "gamma": 114.1}}}, "values": {"surface_energy_J_per_m2": null, "ionisation_energy_eV": null, "electron_affinity_eV": null}, "ground_state": {"method": "r²SCAN", "program": "dft", "energy_above_hull_meV_per_atom": 34, "magnetic_order": "none"}, "notes_on_the_results": {"notes": ["More than 3.5 Å below the face, neighbouring atoms move 0.7 Å against each other as the slab relaxes, so it may no longer be a piece of this crystal. So its figures are unreliable, and none is given as a value.", "The remaining notes are on the crystal's structure and ground state.", "Only estimates put some other structures of this formula higher, so one may still be lower. They rest partly on a stored DFT result in the DFT code's r²SCAN+rVV10, shifted by a fit to the scale of the DFT code's r²SCAN, and partly on a structure that a learned potential relaxed, and DFT didn't."], "on_the_method": {"known_error": "None applies, since it gives no value."}}, "run_times": {"this_property": ["The learned potential PET-OMat, first guess at the structure, which DFT may not use (8 atoms): 10 s on 4 vCPUs (AMD EPYC).", "The learned potential PET-OMat, screening and relaxations of candidate slabs, 3 runs (at most 128 atoms): from 3.8 min (1 face) to 13 min (7 faces) on 16 vCPUs (AMD EPYC), summing to 21 min.", "r²SCAN relaxation in a fixed cell (24 atoms, 9 k-points, cell with vacuum, 6 steps): 21 s on 4 vCPUs (AMD EPYC).", "r²SCAN relaxation in a fixed cell, 7 runs (cell with vacuum): from 14 s (40 atoms, 9 k-points, 8 steps) to 48 s (80 atoms, 6 k-points, 14 steps) on 16 vCPUs (AMD EPYC), summing to 3.3 min.", "r²SCAN single point, 7 runs: from 6 s (8 atoms, 96 k-points) to 35 s (40 atoms, 16 k-points, cell with vacuum) on 4 vCPUs, summing to 2.0 min.", "r²SCAN single point, 6 runs (cell with vacuum): from 16 s (48 atoms, 12 k-points) to 30 s (72 atoms, 9 k-points) on 16 vCPUs (AMD EPYC), summing to 2.2 min.", "r²SCAN single point with band energies, 4 runs (cell with vacuum): from 22 s (40 atoms, 16 k-points, bands at 17 k-points) to 61 s (80 atoms, 12 k-points, bands at 18 k-points) on 16 vCPUs (AMD EPYC), summing to 3.0 min.", "r²SCAN single point with band energies (8 atoms, 4×4×4 k-mesh, bands at 1 k-point): 5 s on 4 vCPUs (AMD EPYC).", "HSE06 single point (8 atoms, 4×4×4 k-mesh): 7 s on 16 vCPUs (AMD EPYC).", "HSE06 single point, 2 runs (cell with vacuum): 21 s (24 atoms, 9 k-points) and 56 s (48 atoms, 4 k-points) on 16 vCPUs (AMD EPYC).", "Together these used 8.3 vCPU-hours.", "These runs were for 4 cuts of its faces together."]}}